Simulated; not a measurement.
{"property": "adsorption energy", "adsorbate": "W(CO)6", "adsorbate_name": "hexacarbonyltungsten", "adsorbate_formula": "C6O6W", "surface": "amorphous SiO₂ with 4.1 OH per nm²", "series": ["Adsorption of the metal carbonyls on amorphous SiO₂ with 4.1 OH per nm², changing the metal", "Adsorption of compounds of W on amorphous SiO₂ with 4.1 OH per nm², changing the ligands", "Adsorption of W(CO)6 on hydroxylated amorphous oxides, changing the oxide", "Adsorption of W(CO)6 on hydroxylated SiO₂, changing its form and face", "Adsorption of W(CO)6 on the metals, nitrides and oxides that meet in selective deposition, changing the surface", "Adsorption of W(CO)6 on amorphous SiO₂, changing how the surface is ended"], "definition": "The energy of the slab with one adsorbate, less those of the relaxed clean slab and the free adsorbate, so that a negative one means binding. It has no zero-point, thermal or spin–orbit term.", "method": "Plane-wave PAW DFT, with a dipole correction and Gaussian smearing of 0.01 eV, extrapolated to none. r²SCAN+rVV10 relaxed the slabs at a cutoff of 570 eV with the Γ point. rev-vdW-DF2, RPBE-D3, HSE06-D3 and ωB97M-V are self-consistent single points on those structures, at 510 eV (570 for ωB97M-V). D3 is the dftd3 library's, with zero damping for RPBE and Becke–Johnson damping for HSE06. The free adsorbate is in a box, at Γ, relaxed from a conformer that the learned potential OrbMol chose. The DFT code's cutoffs are the middle of a smooth edge, and its single points have its search for lower electronic states. The slab's runs have no spin, and that with the adsorbate was tested for a magnetic state.", "slab": "The slab was cut from a glass that the learned potential PET-MAD-S 1.6 quenched from the melt, and that r²SCAN+rVV10 relaxed to zero stress. Its lower part is held, and the cut bonds there are capped with H or OH. That potential chose which silanols to condense, and annealed the top, and r²SCAN+rVV10 then chose among several forms. Its cell has 60 O, 29 Si and 12 H, and one adsorbate on one side, which is 0.69 per nm².", "search": "The learned potential PET-MAD with D3 and another learned potential proposed poses from 240 starts and 58 further moves. DFT took a few steps in 10 trials, and went on to relax 5. The search was for the whole molecule, and didn't look for its reactions, whose products may lie much lower. Starts were put in contact, so a barrier may lie between the gas and a structure here.", "known_errors": "Against 14 measured energies of small molecules on hydroxylated silica, r²SCAN+rVV10 failed our check. It missed them by 0.51 eV on average (95% of their mean), mostly binding too strongly, and changes between like cases by 0.30 eV (326%). The other methods' errors in the energies were 83% in rev-vdW-DF2, 78% in RPBE-D3, 101% in HSE06-D3 and 93% in ωB97M-V. All but one of those cases set a powder against the best site of a small patch of glass, which has deep hollows and strained Si. They leave out additions across a Si–O bond, by a rule made after the first results. On quartz, the one crystal, r²SCAN+rVV10's error was 5%. None of those adsorbates had W. In 76 adsorptions of molecules on silicon and, less often, its oxide and nitride, mostly weak ones, the mean differences from our values corrected to CCSD(T) were 8% (0.05 eV) for r²SCAN+rVV10, 10% for rev-vdW-DF2, 12% for ωB97M-V, 15% for RPBE-D3 and 17% for HSE06-D3. In 70 random cases, two searches that were at least as thorough as this one differed by over 0.05 eV in five (by up to 1.2 eV, or about 50%), and in a sixth only one of them found a minimum with the molecule whole. So a lower structure is missed in a few per cent or more. In 25 cases, 1.3 to 2 times the area moved the energy by 0.02 eV on average (1%), and 0.19 at most. In 27 cases on nine crystalline faces, a slab half as thick again moved it by 0.01 eV on average (1%) and 0.08 at most, but on rutile TiO₂(110) the thickness moved it by up to 0.3 eV (12%). ", "notes": ["This is one patch of 1.5 nm² of one glass, whose sites differ from each other and from other patches'. It has strained small rings, and hollows about 5 Å deep.", "The energies here count from a higher, metastable form."], "adsorption_energy_eV": {"r²SCAN+rVV10": -0.77, "rev-vdW-DF2": -0.65, "RPBE-D3": -0.73, "HSE06-D3": -0.91, "ωB97M-V": -0.79}, "agreement": "The 5 functionals agree on the sign. They span 0.26 eV, or 34% of r²SCAN+rVV10's value.", "log10_of_the_desorption_rate_per_s": {"about": "Only an estimate, which takes the binding energy for the barrier. Its prefactor of 1e16 per second is assumed, and could be off by two or three powers of ten. Each 0.1 eV of error in the energy is about another, and r²SCAN+rVV10 mostly binds too strongly, so the true rate is probably higher, and may lie outside the range. A reaction may come first.", "150 °C": {"r²SCAN+rVV10": 7, "range_over_the_functionals": [5, 8]}, "300 °C": {"r²SCAN+rVV10": 9, "range_over_the_functionals": [8, 10]}}, "in_r²SCAN+rVV10": {"geometry": {"about": "A bond here is a distance within 0.4 Å of the sum of two covalent radii, or 0.3 Å with H.", "binding": "No atom of it is within bonding distance of the surface. It accepts 2 hydrogen bonds.", "hydrogen_bonds_ang": [{"surface O–H···O": 1.89}, {"surface O–H···O": 2.21}], "height_of_its_lowest_O_over_the_outermost_O_ang": -2.25, "its_most_changed_bonds_free_and_adsorbed_ang": {"W–C": [[2.048, 2.0], [2.048, 2.078], [2.048, 2.065], [2.048, 2.062]], "C–O": [[1.142, 1.162], [1.142, 1.137], [1.142, 1.138], [1.142, 1.141]]}, "largest_move_in_the_slab_but_for_H_ang": {"O": 0.22}, "shortest_distance_to_its_periodic_images_ang": 6.15}, "parts_of_the_energy_eV": {"straining_the_slab": 0.15, "straining_the_adsorbate": 0.06, "between_its_periodic_images_without_the_slab": 0.0, "joining_the_two_in_those_shapes": -0.98}, "rVV10's_term_within_the_whole_eV": -0.5, "bader_charges_e": {"net_on_the_adsorbate's_atoms": 0.0, "at_its_closest_bonds_before_and_after": {"surface H (which had bonds to 1 O)": [0.62, 0.64], "adsorbate O (which had bonds to 1 C)": [-1.17, -1.24]}}, "dipole_of_the_free_adsorbate_debye": 0.0, "shift_of_the_vacuum_level_on_adsorption_eV": 0.08, "other_relaxed_structures": [{"binding": "No atom of it is within bonding distance of the surface. It accepts 1 hydrogen bond.", "energy_from_the_same_zero_eV": -0.76}], "structure": {"about": "In Å, from the slab's nearest atom, with z along the outward normal.", "cell_ang": [[12.048, 0.0, 0.0], [-0.184, 12.041, 0.0], [0.0, 0.0, 32.0]], "adsorbate": ["W 4.10 -0.31 1.10", "C 4.69 -2.27 1.32", "O 4.95 -3.36 1.53", "C 5.92 0.28 1.91", "O 6.91 0.60 2.38", "C 3.32 -0.40 2.98", "O 2.86 -0.43 4.03", "C 4.84 -0.10 -0.82", "O 5.20 0.06 -1.88", "C 2.36 -0.95 0.37", "O 1.34 -1.34 -0.03", "C 3.53 1.65 1.04", "O 3.21 2.75 1.06"], "nearest_atoms_of_the_slab": ["H 0.00 0.00 0.00", "H -0.02 -3.08 0.15", "H 7.91 -0.99 0.23", "O -0.68 0.68 0.03", "O 6.57 -3.96 -0.87", "O 2.56 4.85 -0.94", "O 7.47 -1.93 -2.28", "O 7.61 -1.92 0.36", "O -0.41 -3.92 -0.08", "O 8.67 0.41 -0.21", "O 0.41 3.11 -0.39", "Si 1.46 3.79 -1.43", "O 2.25 2.49 -2.06", "O 4.43 2.36 -4.23", "O 8.23 1.37 -2.65", "O 1.97 -0.10 -3.14", "H 9.58 0.28 0.11", "O 7.35 2.66 -0.44", "O 5.05 -6.03 -0.87", "O -1.03 -2.84 -2.41", "Si 7.73 -2.84 -0.94", "Si 8.52 1.77 -1.10", "O 6.70 3.33 -3.32"]}}, "orbital_levels_from_the_vacuum_eV": {"about": "A thin slab's edges differ from a thick crystal's, and may be those of either face. An empty level within 1.2 eV of the vacuum is left out.", "r²SCAN+rVV10": {"clean_slab_over_the_whole_zone": {"highest_filled": -8.15, "lowest_empty": -1.94}, "free_adsorbate": {"highest_filled": -6.6, "lowest_empty": -2.74}, "with_the_adsorbate_on_the_mesh": {"highest_filled": -6.68, "lowest_empty": -3.07, "shares_of_those_on_the_adsorbate": [0.99, 0.98]}}, "HSE06": {"clean_slab_over_the_whole_zone": {"highest_filled": -9.09, "lowest_empty": -1.75}, "free_adsorbate": {"highest_filled": -6.92, "lowest_empty": -2.38}, "with_the_adsorbate_on_the_mesh": {"highest_filled": -6.99, "lowest_empty": -2.68, "shares_of_those_on_the_adsorbate": [0.99, 0.97]}}}, "runs_below": "They are those on the slab with its adsorbate, and any that ran out of memory. The references' had like inputs, and are left out with their warnings. The first steps were stopped after six on purpose, which the DFT code can call a failure.", "run_times": ["relaxations with a learned potential, and not DFT (114 atoms): 34 s on one shared H100.", "search for poses with the learned potential PET-MAD-S 1.6.0 and D3 (114 atoms): 1,502 s on 16 vCPUs (AMD EPYC).", "r²SCAN+rVV10 first steps from several poses in the DFT code, 3 runs (114 atoms): 183 to 395 s each on 8 vCPUs (AMD EPYC).", "r²SCAN+rVV10 relaxation, 5 runs (114 atoms): 196 to 777 s each on 8 vCPUs (AMD EPYC, Intel Xeon).", "r²SCAN+rVV10 single point, 2 runs (114 atoms): 211 to 214 s each on 8 vCPUs (AMD EPYC).", "rev-vdW-DF2 and RPBE single points (114 atoms): 61 s on 8 vCPUs (AMD EPYC).", "HSE06 single point (114 atoms): 14 s on one H200.", "ωB97M-V single point (114 atoms): 29 s on one H200."]}